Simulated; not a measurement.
{"what": "The passage of one Ca atom through monolayer 1H-WSe₂ with two neighbouring Se vacancies in the upper face.", "series": ["Metals through monolayer 1H-WSe₂ with two neighbouring Se vacancies in the upper face (the metal changes)", "Ca through openings in monolayer 1H-WSe₂ (the opening changes)"], "method": "Plane-wave PAW DFT in our DFT code, with a smooth cutoff about 450 eV, Gaussian smearing of 0.01 eV, a dipole correction and a search for lower electronic states at each minimum and top. Structures, and every value that names no other method, are from r²SCAN+rVV10 on Γ alone, at its own lattice constant. The values of HSE06+rVV10, rev-vdW-DF2, RPBE are single points at those structures, and not their own minima or saddles. HSE06's rVV10 has our DFT code's own fitted damping. RPBE has no dispersion. VASP 6.6.1 repeated r²SCAN+rVV10's single points with its own PAW datasets, at 600 eV. Each value under energies includes the change that r²SCAN+rVV10 gave on a Γ-centred 3×3 k-mesh. The periodic cell is neutral, with one guest, and the sheet free-standing, with no substrate, metal film or field. Energies are static, with no zero-point or thermal terms, and with collinear spin and no spin–orbit coupling.", "search": "The learned potential PET-MAD-S 1.6 proposed the structures: it dropped the atom on up to ten spots of each face (or of one, where they're alike) and put it at 16 random places in the sheet, all within 2.3 Å of the defect's middle, and relaxed 14 ways through, of which 2 had their minima relaxed in DFT. The minima and tops given here were then relaxed in r²SCAN+rVV10, with every atom free and the cell fixed, the tops by a climbing elastic band. The atom was also dropped into the widest channel in r²SCAN+rVV10 itself. The path is the lowest over all those hops, which may be joined through copies by symmetry. Hops that looked far lower than the highest weren't climbed. No path was tried on which the atom stays behind in place of one of the sheet's, so a lower route may exist.", "lab_check": "The barriers are unchecked, as we found no measured one for a metal's passage through a known opening. Against related measurements, mostly on supported sheets or bulk crystals, r²SCAN+rVV10 missed two of our marks. Taking a top under the free atom's energy plus 0.3 eV as passable, it gave 4 of 5 reported outcomes (3 of them inferred with DFT's help), but not the only one that was blocked, Au at bilayer silica. For K on graphene it gave a binding 46% (0.46 eV) stronger, and a height just over 7% lower, than those on graphite, against marks of 25% and 7%. It met our marks on 6 bond lengths in graphene's holes (1.2% off on average; 4 are EXAFS fits of N-doped carbon powders) and on adatoms' sites and magnetism (5 of 6 right, but not Co's site).", "known_errors": "The search can miss a lower path or minimum. A second one, with other random starts and twice the effort, moved 5 of 58 random cases' barriers by over 0.1 eV: one down by 0.4 eV (53%), and four up by 8 to 14%. Another learned potential led DFT to a barrier over 0.1 eV lower in 2 of 27 (by 4 to 5%), and to such a deeper minimum in 1 of 28 (by 7% of its binding). Cells about twice as large moved 10 barriers by 0.05 eV on average (1.5% of their mean, but 45% of the smallest), and their binding energies by up to 7%, though the cases that depend most on the k-mesh weren't among them. In 4 cases VASP, on the same structures, differed by up to 0.02 eV in the barrier (at most 8%) and up to 0.13 eV in the binding energy (29% of that one).", "definitions": "A minimum counts if the guest has pulled none of the sheet's atoms from its place and lies within 3.1 Å of the defect's axis, or else only where no other was found. A landing is the lowest such one that an atom dropped from that side relaxed into, which can lie within the sheet, or at which the proposed paths stopped at over 2.2 Å from the middle on that side, if the way from there has the same top. A barrier is the path's top over that landing, so it leaves out the energy to get away again afterwards. The binding energy is the free atom's and the empty sheet's, less that of the deepest minimum that counts, which needn't lie on the path. A height is over the sheet's middle plane, as that lies about the atom. The solid metal is fcc Ca.", "empty_sheet": {"cell": "W27Se52", "unstrained_lattice_constant_A": 3.299, "faces_are_alike": false, "widest_straight_channel_radius_to_the_nuclei_A": 1.67, "cell_moment_muB": {"r²SCAN+rVV10": 0.0, "HSE06+rVV10": 0.0, "rev-vdW-DF2": 0.0, "RPBE": 0.0, "r²SCAN+rVV10 in VASP": 0.0}, "highest_filled_and_lowest_empty_level_from_the_upper_vacuum_eV": {"r²SCAN+rVV10": [-5.39, -4.25], "HSE06+rVV10": [-5.62, -4.1]}, "about": "This is the lowest form that was found from starts near the plain cut. One whose atoms have hopped to other sites could be lower.", "largest_move_as_the_opening_relaxed_A": 0.35}, "free_atom_moment_muB": {"r²SCAN+rVV10": 0.0, "HSE06+rVV10": 0.0, "rev-vdW-DF2": 0.0, "RPBE": 0.0, "r²SCAN+rVV10 in VASP": 0.0}, "outcome": "In r²SCAN+rVV10 the cell's moment is 0 μB at the upper landing and 2 at the top, so the barrier assumes that the spin changes freely on the way.", "energies": {"barrier_from_above_eV": {"r²SCAN+rVV10": 5.1, "HSE06+rVV10": 5.2, "rev-vdW-DF2": 4.99, "RPBE": 5.14, "r²SCAN+rVV10 in VASP": 5.09}, "barrier_from_below_eV": {"r²SCAN+rVV10": 3.82, "HSE06+rVV10": 3.82, "rev-vdW-DF2": 3.79, "RPBE": 3.88, "r²SCAN+rVV10 in VASP": 3.8}, "binding_energy_eV": {"r²SCAN+rVV10": 3.53, "HSE06+rVV10": 3.41, "rev-vdW-DF2": 2.94, "RPBE": 2.4, "r²SCAN+rVV10 in VASP": 3.53}, "top_over_the_free_atom_eV": {"r²SCAN+rVV10": 1.57, "HSE06+rVV10": 1.8, "rev-vdW-DF2": 2.05, "RPBE": 2.73, "r²SCAN+rVV10 in VASP": 1.56}, "deepest_minimum_over_the_solid_metal_eV": {"r²SCAN+rVV10": -1.3}, "top_over_the_solid_metal_eV": {"r²SCAN+rVV10": 3.8}, "deepest_minimum_over_an_adatom_on_the_perfect_sheet_eV": {"r²SCAN+rVV10": -2.56, "HSE06+rVV10": -2.66, "rev-vdW-DF2": -2.29, "RPBE": -2.35}, "top_over_an_adatom_on_the_perfect_sheet_eV": {"r²SCAN+rVV10": 2.54, "HSE06+rVV10": 2.55, "rev-vdW-DF2": 2.69, "RPBE": 2.79}}, "agreement": {"barrier_from_above": "The 4 functionals span 0.21 eV (4% of r²SCAN+rVV10's value), and agree on the sign.", "binding_energy": "The 4 functionals span 1.13 eV (32% of r²SCAN+rVV10's value), and agree on the sign.", "top_over_the_free_atom": "The 4 functionals span 1.16 eV (74% of r²SCAN+rVV10's value), and agree on the sign."}, "rates": {"about": "log₁₀ of the passages a second of an atom at the upper landing, by Arrhenius's law with an assumed, and not calculated, attempt frequency of 10¹³ per second. It leaves out getting away on the far side, and the atom's leaving by easier ways.", "at_100_C": {"r²SCAN+rVV10": -55.9, "HSE06+rVV10": -57.2, "rev-vdW-DF2": -54.4, "RPBE": -56.4, "spread_in_decades": 2.8}, "at_400_C": {"r²SCAN+rVV10": -25.2, "HSE06+rVV10": -25.9, "rev-vdW-DF2": -24.4, "RPBE": -25.5, "spread_in_decades": 1.6}}, "landing_from_above": {"height_A": 2.52, "nearest_neighbours_A": {"W": [3.08, 3.11, 3.22], "Se": [3.1]}, "guest_hirshfeld_moment_muB": 0.01, "guest_bader_charge_e": 1.42, "largest_move_of_a_sheet_atom_A": 0.11, "cell_moment_muB": {"r²SCAN+rVV10": 2.0, "HSE06+rVV10": 2.0, "rev-vdW-DF2": 0.0, "RPBE": 2.0, "r²SCAN+rVV10 in VASP": 2.0}, "highest_filled_and_lowest_empty_level_from_the_upper_vacuum_eV": {"r²SCAN+rVV10": [-4.31, -3.82], "HSE06+rVV10": [-4.6, -3.66]}}, "landing_from_below": {"height_A": -3.48, "nearest_neighbours_A": {"Se": [2.69, 2.72, 2.74], "W": [3.44]}, "guest_hirshfeld_moment_muB": 0.0, "guest_bader_charge_e": 1.47, "largest_move_of_a_sheet_atom_A": 0.26, "cell_moment_muB": {"r²SCAN+rVV10": 0.0, "HSE06+rVV10": 0.0, "rev-vdW-DF2": 0.0, "RPBE": 0.0, "r²SCAN+rVV10 in VASP": 0.0}, "highest_filled_and_lowest_empty_level_from_the_upper_vacuum_eV": {"r²SCAN+rVV10": [-4.93, -4.01], "HSE06+rVV10": [-5.2, -4.02]}}, "top_of_the_path": {"height_A": -1.58, "nearest_neighbours_A": {"Se": [2.54, 2.56, 2.68], "W": [2.9, 3.28, 3.44, 3.51]}, "guest_hirshfeld_moment_muB": 0.13, "guest_bader_charge_e": 1.34, "sheet_bonds_opened": ["Se–W from 2.49 to 4.73 Å", "Se–W from 2.51 to 4.16 Å"], "largest_move_of_a_sheet_atom_A": 1.41, "cell_moment_muB": {"r²SCAN+rVV10": 2.0, "HSE06+rVV10": 2.0, "rev-vdW-DF2": 2.0, "RPBE": 2.0, "r²SCAN+rVV10 in VASP": 2.0}, "highest_filled_and_lowest_empty_level_from_the_upper_vacuum_eV": {"r²SCAN+rVV10": [-5.19, -4.67], "HSE06+rVV10": [-5.43, -4.53]}, "energy_of_bending_the_sheet_alone_eV": 6.66}, "path": {"about": "From above to below, in r²SCAN+rVV10, without the finer mesh. Energies count from the landing from above, and the images' include the smearing's entropy.", "steps": [{"minimum_eV": 0.0, "height_A": 2.52, "nearest_neighbours_A": {"W": [3.08, 3.11, 3.22], "Se": [3.1]}}, {"hop": "climbed", "top_eV": 5.03, "images_height_A": [2.52, 2.01, 1.38, 0.26, -0.67, -1.58, -2.68, -3.4, -3.5], "images_eV": [0.0, 2.02, 4.56, 4.93, 5.01, 5.06, 4.27, 2.28, 1.41], "images_cell_moment_muB": [0.0, 0.0, 0.0, 0.0, 0.0, 0.0, 0.0, 0.0, 0.0]}, {"minimum_eV": 1.41, "height_A": -3.5, "nearest_neighbours_A": {"Se": [2.7, 2.7, 2.72], "W": [3.44]}}, {"hop": "not climbed, as it looked far lower than the highest"}, {"minimum_eV": 1.29, "height_A": -3.4, "nearest_neighbours_A": {"Se": [2.64, 2.69, 2.69]}}, {"hop": "not climbed, as it looked far lower than the highest"}, {"minimum_eV": 1.24, "height_A": -3.48, "nearest_neighbours_A": {"Se": [2.69, 2.72, 2.74], "W": [3.44]}}], "crosses_this_far_from_the_axis_A": 1.2, "higher_paths_tops_eV": [5.7]}, "structures": {"about": "Cartesian positions in Å, from r²SCAN+rVV10, of the guest and of 24 of the sheet's atoms about its way.", "cell": [[14.846, 8.572, 0.0], [-14.846, 8.572, 0.0], [0.0, 0.0, 17.0]], "empty": ["W 2.30 -0.55 -0.15", "Se 3.95 -1.41 1.60", "Se 4.11 -1.41 -1.70", "Se -3.97 1.44 1.63", "Se -4.11 1.45 -1.69", "W -0.72 -0.41 -0.25", "Se 0.80 -1.45 -1.93", "W -2.35 2.32 -0.11", "Se -0.86 1.42 -1.93", "Se -2.41 4.18 1.62", "Se -2.49 4.28 -1.70", "W 0.68 2.27 -0.15", "Se 2.18 1.26 1.59", "Se 2.45 1.41 -1.73", "Se 0.75 4.13 1.60", "Se 0.83 4.26 -1.70", "W -2.40 -3.26 -0.02", "Se -0.74 -4.16 1.63", "Se -0.80 -4.28 -1.69", "W 0.84 -3.19 -0.11", "Se 2.41 -4.18 1.62", "W -4.03 -0.44 -0.02", "Se -2.20 -1.27 1.57", "Se -2.45 -1.41 -1.76"], "landing_from_above": ["Ca -0.79 1.44 2.32", "W 2.33 -0.52 -0.16", "Se 3.96 -1.41 1.59", "Se 4.13 -1.42 -1.70", "Se -3.99 1.42 1.64", "Se -4.16 1.42 -1.72", "W -0.75 -0.48 -0.27", "Se 0.83 -1.43 -1.96", "W -2.44 2.34 -0.16", "Se -0.84 1.42 -1.90", "Se -2.42 4.18 1.61", "Se -2.49 4.32 -1.73", "W 0.78 2.27 -0.19", "Se 2.23 1.26 1.62", "Se 2.52 1.40 -1.76", "Se 0.76 4.12 1.59", "Se 0.84 4.30 -1.72", "W -2.42 -3.26 -0.01", "Se -0.74 -4.15 1.63", "Se -0.80 -4.28 -1.68", "W 0.82 -3.17 -0.12", "Se 2.40 -4.17 1.61", "W -4.04 -0.46 -0.02", "Se -2.23 -1.29 1.61", "Se -2.49 -1.43 -1.78"], "landing_from_below": ["Ca 0.98 2.44 -3.63", "W 2.32 -0.78 -0.17", "Se 3.95 -1.47 1.63", "Se 4.16 -1.46 -1.74", "Se -3.94 1.49 1.60", "Se -4.16 1.46 -1.69", "W -0.50 -0.33 -0.32", "Se 0.82 -1.55 -2.01", "W -2.37 2.43 -0.18", "Se -0.99 1.42 -2.02", "Se -2.42 4.22 1.60", "Se -2.55 4.36 -1.75", "W 0.52 2.36 -0.22", "Se 1.98 1.15 1.47", "Se 2.46 1.33 -1.69", "Se 0.71 4.15 1.57", "Se 0.83 4.39 -1.74", "W -2.37 -3.28 -0.01", "Se -0.70 -4.17 1.62", "Se -0.81 -4.32 -1.69", "W 0.90 -3.26 -0.16", "Se 2.44 -4.21 1.62", "W -4.01 -0.41 -0.02", "Se -2.06 -1.20 1.48", "Se -2.38 -1.40 -1.71"], "top_of_the_path": ["Ca -1.17 -0.10 -1.81", "W 2.51 -0.49 -0.20", "Se 3.98 -1.42 1.62", "Se 4.25 -1.47 -1.73", "Se -3.83 1.45 1.38", "Se -4.11 1.47 -1.84", "W 0.15 -1.23 0.51", "Se 1.02 -1.65 -1.85", "W -2.32 2.62 -0.37", "Se -0.80 2.33 -2.46", "Se -2.40 4.22 1.55", "Se -2.58 4.60 -1.80", "W 0.61 2.53 -0.31", "Se 2.01 1.33 1.49", "Se 2.42 1.50 -1.79", "Se 0.70 4.20 1.57", "Se 0.93 4.54 -1.73", "W -2.48 -3.39 -0.12", "Se -0.79 -4.18 1.63", "Se -0.86 -4.41 -1.76", "W 0.89 -3.51 -0.17", "Se 2.46 -4.25 1.65", "W -4.19 -0.50 -0.21", "Se -2.28 -1.26 1.27", "Se -3.02 -1.84 -2.11"]}, "run_times": ["relaxation with r²SCAN+rVV10 in our DFT code (3 atoms): 8 s on 8 vCPUs (AMD EPYC).", "starting structures, relaxed by the learned potential PET-MAD-S 1.6 (79 atoms): 58 s on 4 vCPUs (AMD EPYC).", "r²SCAN+rVV10 relaxations in our DFT code, with searches for lower electronic states, 26 runs (79 to 80 atoms): 139 to 773 s each on 16 vCPUs (AMD EPYC, AMD EPYC 9755, Intel Xeon).", "a search for resting places and paths, by the learned potential PET-MAD-S 1.6 (80 atoms): 665 s on 8 vCPUs (Intel Xeon).", "r²SCAN+rVV10 climbing elastic band in our DFT code, with a search for lower electronic states at its top, 2 runs (80 atoms): 4,437 to 5,649 s each on 16 vCPUs (Intel Xeon).", "single points in our DFT code, with searches for lower electronic states, by r²SCAN+rVV10, rev-vdW-DF2, RPBE, 5 runs (1 to 80 atoms): 50 to 1,305 s each on 16 vCPUs (AMD EPYC, AMD EPYC 9755, Intel Xeon).", "HSE06+rVV10 single point in our DFT code, started from r²SCAN+rVV10's, with searches for lower electronic states, 4 runs (1 to 80 atoms): 21 to 54 s each on one H100.", "single points in our DFT code, with searches for lower electronic states, by r²SCAN+rVV10 (79 atoms): 443 s on 16 vCPUs (AMD EPYC 9755).", "HSE06+rVV10 single point in our DFT code, started from r²SCAN+rVV10's, with searches for lower electronic states (79 atoms): 45 s on one H200.", "r²SCAN+rVV10 relaxation of the solid metal in our DFT code (1 atoms): 23 s on 8 vCPUs (AMD EPYC)."]}